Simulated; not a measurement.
{"formula": "Mn3Ga", "space_group": "P6_3/mmc", "property": "dilute substitutional solute", "of": {"solute": "Sn"}, "method": {"name": "r²SCAN supercell, relaxed in a fixed cell and corrected for its strain", "program": "dft", "known_error": "In pure non-magnetic metals, plain r²SCAN missed 22 measured heats of solution by 0.13 eV on average and up to 0.5, 32 changes of volume by 0.6 Å³ and up to 3.8, with transition metals' the worst, and 18 bindings with a vacancy by 0.07 eV and up to 0.2, and all three heats at saturation were 0.3 to 0.7 eV too high; no compound was checked; no magnet was checked in this functional."}, "notes": ["One atom of Sn took the place of one of Ga or Mn in a ferrimagnetic supercell of 48 atoms that repeats every 9.3 Å, and the atoms were relaxed in the fixed cell. Each of three unlike sites was calculated.", "The remaining notes are on the crystal's structure and ground state.", "A real form can lie above another if it is made at high pressure or temperature. DFT can also misrank two forms, as r²SCAN puts rutile above anatase, and hcp Co above bcc.", "r²SCAN can give a metal moments that are too large, or that the real one lacks, and can choose the wrong order.", "r²SCAN's large moments on Mn made several metals' volumes over 5% too large in our tests."], "caution": "The crystal's structure or ground state is in some doubt; see the notes after the results.", "structure": {"cell": {"a": 5.526, "c": 4.393}, "sites": [["Mn", "6h", 0.8334, 0.6668, 0.25], ["Ga", "2c", "1/3", "2/3", 0.25]], "relaxed_in": "r²SCAN", "starting_structure": "a calculated one from the Materials Project"}, "values": {"replaces": "Ga", "heat_of_solution_from_its_element_eV": 0.02, "chemical_potential_of_the_replaced_atom_for_that_heat_from_its_element_eV": -0.61, "heat_of_solution_at_saturation_eV": 0.25, "change_of_volume_Å3_per_solute_atom": 8.8}, "ground_state": {"method": "r²SCAN", "program": "dft", "energy_above_hull_meV_per_atom": 19, "magnetic_order": "ferrimagnetic"}, "notes_on_the_results": {"notes": ["Its heat of solution on Ga is 0.02 eV, counted from grey Sn (space group Fd-3m). That is for the growth of the host that favours the solute most, with a chemical potential, counted from the element at 0 K, of −0.61 eV for Ga, in equilibrium with elemental Mn. The heat would be 0.88 eV on Mn and 0.91 eV on Mn, in the growth that favours each. So those differences needn't be site preferences. The Sn prefers the site of Ga to that of Mn by 0.94 eV where the host is grown poorest in Ga, and the site of Ga to that of Mn by 0.60 eV where it is poorest in Mn. At saturation the heat on Ga is 0.25 eV, with chemical potentials, counted from the elements at 0 K, of −0.22 eV for Sn and −0.61 eV for Ga, in equilibrium with solid Mn₃Sn (structure by analogy). That heat depends on how stable solid Mn₃Sn really is, for which only a predicted structure was used. The higher the heat at saturation, the less dissolves. r²SCAN puts grey tin about 0.1 eV too low beside the metal, which raises a heat that is counted from it.", "With the Sn on Ga, relaxing moves the nearest atoms: 12 Mn by 0.06 Å outwards on average. The Sn stays on the site, and as nearest neighbours has 12 Mn at 2.76 to 2.86 Å. By the cell's stress and the host's bulk modulus, each atom of Sn would swell the crystal by 8.8 Å³, or 61% of a mean atom's volume. For the fixed cell's strain, 0.02 eV has been taken off its energy there. For a large misfit, larger cells changed the heats by up to 0.2 eV in our three tests, and may change them by more. The Sn has next to no moment. It changes the crystal's net moment by −0.32 μB.", "On Mn the Sn would change the volume by +8.3 Å³, has a moment of 0.12 μB against the host's, and has 8 Mn at 2.73 to 2.80 Å and 4 Ga at 2.93 Å. On Mn it would change the volume by +9.0 Å³, has next to no moment, and has 8 Mn at 2.75 to 2.84 Å and 4 Ga at 2.83 to 2.91 Å.", "No site between the atoms was calculated. Each cell was relaxed again after the Sn had been pushed 0.3 Å off its place, so that no symmetry could hold it. That gained no more than 0.02 eV. A lower form may still have been missed. Zero-point motion and the entropy of vibrations are left out.", "The remaining notes are on the crystal's structure and ground state.", "The crystal lies 19 meV per atom above another structure of this formula, one from the Materials Project in space group I4/mmm.", "A non-collinear magnetic order, of which none was calculated, is likely to be lower.", "In its magnetic order, a distortion strains the crystal by up to 2.4% and shifts atoms by up to 0.09 Å, which is averaged out in the structure that is given."]}, "run_times": {"this_property": ["Choice of a supercell: 2 s on 16 vCPUs (AMD EPYC).", "r²SCAN single point (8 atoms, 1,152 k-points, spin-polarised): 47 s on 4 vCPUs (AMD EPYC 9R45).", "r²SCAN single point, 5 runs (spin-polarised): from 21 s (8 atoms, 1,152 k-points) to 6.5 min (48 atoms, 192 k-points) on 16 vCPUs (AMD EPYC), summing to 16 min.", "r²SCAN relaxation in a fixed cell, 9 runs (48 atoms, 3×3×3 k-mesh, spin-polarised): from 95 s to 3.1 min (both of those: 5 steps) on 16 vCPUs (AMD EPYC), summing to 20 min.", "Together these used 9.5 vCPU-hours.", "Its runs, timed or not, include those on the perfect crystal, but not any shared ones behind its elements' energies and its competing phases."]}}